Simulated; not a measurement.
{"formula": "Sr2ScNbO6", "space_group": "C2/m", "property": "electric field gradients and quadrupole couplings", "method": {"name": "r²SCAN", "program": "dft", "known_error": "In our tests on 74 crystals, 83 quadrupole couplings of various elements lay typically 10% from the measured ones, and within 25% four times in five, though small ones can be far off."}, "notes": ["The gradients are for atoms at rest. Vzz is the tensor's principal value of largest size. A coupling is the size of eQVzz/h, for the isotope's tabulated quadrupole moment Q (Stone, IAEA, INDC(NDS)-0833, 2021). A site's number counts its element's sites in the structure's order.", "The remaining notes are on the crystal's structure and ground state.", "In a wide-gap oxide of Ti, V, Nb, Ta, Mo or W, the gap in r²SCAN is typically 0 to 15% below the measured edge of absorption, by our tests."], "caution": "Some of these results are doubtful; see the notes after them.", "structure": {"cell": {"a": 9.852, "b": 5.699, "c": 5.731, "beta": 125.46}, "sites": [["Sr", "4i", 0.2498, 0, 0.7438], ["Sc", "2a", 0, 0, 0], ["Nb", "2d", 0, 0.5, 0.5], ["O", "4i", 0.2569, 0, 0.1907], ["O", "8j", 0.0355, 0.2555, 0.2926]], "relaxed_in": "r²SCAN", "starting_structure": "a calculated one from the Open Quantum Materials Database"}, "values": {"sites": {"Sr": {"Vzz_1e21_V_per_m2": -3.59, "asymmetry": 0.48, "isotope": "87Sr", "quadrupole_coupling_size_MHz": 26.5, "highest_NQR_line_MHz": 4.34}, "Sc": {"Vzz_1e21_V_per_m2": -0.55, "asymmetry": 0.67, "isotope": "45Sc", "quadrupole_coupling_size_MHz": 2.91, "highest_NQR_line_MHz": 0.593}, "Nb": {"Vzz_1e21_V_per_m2": 1.15, "asymmetry": 0.7, "Vzz_axis": "along b", "isotope": "93Nb", "quadrupole_coupling_size_MHz": 8.92, "highest_NQR_line_MHz": 1.43}, "O1": {"Vzz_1e21_V_per_m2": 0.84, "asymmetry": 0.53, "isotope": "17O", "quadrupole_coupling_size_MHz": 0.517, "highest_NQR_line_MHz": 0.148}, "O2": {"Vzz_1e21_V_per_m2": 0.44, "asymmetry": 0.87, "isotope": "17O", "quadrupole_coupling_size_MHz": 0.273, "highest_NQR_line_MHz": 0.074}}}, "ground_state": {"method": "r²SCAN", "program": "dft", "energy_above_hull_meV_per_atom": 0, "magnetic_order": "none"}, "notes_on_the_results": {"notes": ["By Löwdin's projections, Nb's d orbitals hold 3.07 electrons, and dxy + dx²−y² − (dxz + dyz)/2 − dz² is 0.00, with z along the axis of Vzz. These counts move charge from anions to cations, so they compare only between sites with like neighbours, and to about 0.03 electron. A positive imbalance makes Vzz more positive, but uneven p orbitals, which aren't counted, often outweigh it.", "Where the asymmetry is near 1, Vzz's sign and axis say little."]}, "run_times": {"this_property": ["r²SCAN single point with electric field gradients (10 atoms, 300 k-points): 17 s on 4 vCPUs (AMD EPYC).", "r²SCAN single point (10 atoms, 300 k-points): 13 s on 4 vCPUs (AMD EPYC).", "Together these used 2.0 vCPU-minutes."]}}